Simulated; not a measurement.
{"formula": "Cs2TiCl6", "space_group": "Fm-3m", "property": "Seebeck coefficient against doping and temperature", "of": {"carriers": "electrons"}, "method": {"name": "Boltzmann equation at a constant relaxation time, on r²SCAN's bands with spin–orbit coupling and without rVV10", "program": "The DFT code and BoltzTraP2 26.3.1", "known_error": "In our only tests with gaps over 1 eV in r²SCAN, on three oxides and TiCoSb, whose gaps reach 2.2 eV, it fell short of all 14 measured coefficients, typically by a third."}, "notes": ["BoltzTraP2 interpolated the bands from 32 k-points that symmetry leaves distinct, and misses further points near the edges by about 1 meV.", "Each mass is that of one parabolic band with as many electrons and the same conductivity or Seebeck coefficient.", "While one sign of carrier conducts, the coefficient depends on how the relaxation time changes with energy, and not on its length. The second set of values has scattering in proportion to the density of states, which in doped crystals missed measurements by more, nearly always falling short, and sometimes had the wrong sign.", "Doping only moves the Fermi level in the static crystal's bands, which is crude at 10²¹ per cm³. Phonon drag and polarons are left out, and whether the crystal can be so doped or so heated isn't calculated.", "The remaining notes are on the crystal's structure and ground state.", "The gap of a halide in r²SCAN+rVV10 is typically 25 to 35% too narrow, by our tests."], "caution": "Some of these results are doubtful; see the notes after them.", "values": {"net_doping_per_cm3": [1e+18, 1e+19, 1e+20, 1e+21], "seebeck_coefficient_microvolt_per_K": {"300 K": [-737, -539, -341, -148], "600 K": [-803, -605, -406, -209], "900 K": [-831, -633, -434, -235]}, "seebeck_coefficient_with_scattering_by_density_of_states_microvolt_per_K": {"300 K": [-680, -482, -285, -96], "600 K": [-762, -563, -365, -168], "900 K": [-801, -602, -404, -205]}, "conductivity_over_relaxation_time_1e18_per_ohm_m_s": {"300 K": [0.0063, 0.062, 0.62, 5.2], "600 K": [0.0032, 0.032, 0.32, 2.9], "900 K": [0.0021, 0.021, 0.21, 1.9]}, "fermi_level_above_the_conduction_band_bottom_eV": {"300 K": [-0.17, -0.11, -0.05, 0.02], "600 K": [-0.4, -0.28, -0.16, -0.03], "900 K": [-0.65, -0.47, -0.29, -0.1]}, "conductivity_mass_in_electron_masses": {"300 K": [4.5, 4.5, 4.6, 5.4], "600 K": [8.7, 8.7, 8.8, 9.8], "900 K": [14, 14, 14, 15]}, "seebeck_mass_in_electron_masses": {"300 K": [6.6, 6.6, 6.6, 6.0], "600 K": [5.5, 5.5, 5.5, 5.2], "900 K": [4.6, 4.5, 4.5, 4.3]}, "highest_power_factor_over_relaxation_time_1e10_W_per_m_K2_s": {"300 K": 12, "600 K": 13, "900 K": 11}, "doping_at_that_power_factor_per_cm3": {"300 K": 6e+20, "600 K": 1e+21, "900 K": 1e+21}, "seebeck_coefficient_at_that_power_factor_microvolt_per_K": {"300 K": -186, "600 K": -209, "900 K": -235}, "gap_of_these_bands_eV": 2.51}, "structure": {"cell": {"a": 10.149}, "sites": [["Cs", "8c", 0.25, 0.25, 0.25], ["Ti", "4a", 0, 0, 0], ["Cl", "24e", 0.2318, 0, 0]], "relaxed_in": "r²SCAN+rVV10", "starting_structure": "a measured one from the Crystallography Open Database"}, "ground_state": {"method": "r²SCAN+rVV10", "program": "dft", "energy_above_hull_meV_per_atom": 0, "magnetic_order": "none"}, "notes_on_the_results": {"notes": ["The bands have a gap of 2.51 eV, against a gap of 2.53 eV without spin–orbit coupling.", "Within 0.3 eV of their bottom, the conduction bands have minima at X (3 valleys), at Γ (one valley, 0.08 eV higher) and at Γ (one valley, 0.09 eV higher). Valleys with a barrier of under 15 meV between them count as one.", "The highest power factor is sought among the dopings of 10¹⁷ to 10²¹ per cm³ that give the coefficient the carriers' own sign, and leave the Fermi level within 0.5 eV of the gap. At 600 and 900 K it is still rising at one of those limits."]}, "run_times": {"this_property": ["r²SCAN single point, 2 runs (9 atoms): 5 s (4×4×4 k-mesh) and 7 s (6×6×6 k-mesh) on 4 vCPUs (AMD EPYC).", "r²SCAN single point with band energies, 2 runs (9 atoms, 4×4×4 k-mesh): 5 s (bands at 5 k-points) and 8 s (bands at 20 k-points) on 4 vCPUs (AMD EPYC).", "r²SCAN+SOC single point with band energies, 2 runs (9 atoms, 4×4×4 k-mesh): 8 s (bands at 16 k-points) and 17 s (bands at 44 k-points) on 16 vCPUs (Intel Xeon).", "BoltzTraP2, band interpolation and Boltzmann transport (9 atoms, 12 bands, 32 irreducible k-points): 5 s on 4 vCPUs (AMD EPYC).", "BoltzTraP2, band interpolation and search for valleys (9 atoms, 12 bands, 32 irreducible k-points): 2 s on 4 vCPUs (AMD EPYC).", "Together these used 8.8 vCPU-minutes."]}}